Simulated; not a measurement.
{"formula": "LaYPd4Ga2", "space_group": "P-6m2", "property": "orbital make-up of the electronic states", "method": {"name": "r²SCAN, with Löwdin's projections of the states", "program": "our DFT code", "known_error": "In our tests on 61 crystals, our DFT code and VASP agreed within 0.05 eV on a centre and 1 point on a share nine times in ten, but another choice of orbitals often changes a share by 10 to 60% of itself, and typically moves a centre by 0.1 eV, or by 0.3 for an early metal's d and 0.7 for a metal's p."}, "notes": ["Our DFT code projects the states on free atoms' orbitals, made orthogonal by Löwdin's method, and our own script averages over energy, so counts and shares are approximate.", "A shell's centre is the mean energy of the middle 80% of its filled states, over all its element's atoms, and its marks are the means around their 10% and 90% points. Its count includes its share of the bonds, so a formally empty shell has one too.", "Energies are from the Fermi level, and states are counted down to −12 eV, or −17 for La 5d, Y 4d, Ga 4s and Ga 4p. A shell may have gaps between its marks, so its centre is a mean and needn't be a level. Weight in a distant band can pull a mark far out, and the centre too.", "Densities of states are of both spins, and are converged to about 5%, except beside narrow peaks and in dips. Those at the Fermi level are averaged over about 0.1 eV, so beside a steep edge they take in its tail.", "The rest of the states lies in shells that aren't named, such as most elements' outer s, or in no orbital, as between the atoms. Most metals' empty p shells aren't projected on, so their neighbours' counts and shares take in part of that weight.", "The d shells of La and Y are wide enough to take in part of the neighbours' states, so their weight in the filled states and at the Fermi level can be too high.", "The f shell of La is empty in the free atom, so its count is mixed in from other states, and its weight in the filled states and at the Fermi level depends much on the projection."], "caution": "The crystal's structure or ground state is in some doubt; see the notes after the results.", "values": {"filled_shells": {"La 5d": {"electrons_per_atom": 2.0, "centre_eV": -2.51, "lower_mark_eV": -5.8, "upper_mark_eV": -0.3}, "La 4f": {"electrons_per_atom": 0.2, "centre_eV": -2.37, "lower_mark_eV": -4.5, "upper_mark_eV": -0.3}, "Y 4d": {"electrons_per_atom": 1.9, "centre_eV": -2.69, "lower_mark_eV": -6.0, "upper_mark_eV": -0.4}, "Pd 4d": {"electrons_per_atom": 9.3, "centre_eV": -3.43, "lower_mark_eV": -4.7, "upper_mark_eV": -2.2}, "Ga 4s": {"electrons_per_atom": 1.2, "centre_eV": -6.8, "lower_mark_eV": -8.1, "upper_mark_eV": -1.9}, "Ga 4p": {"electrons_per_atom": 2.2, "centre_eV": -2.9, "lower_mark_eV": -5.1, "upper_mark_eV": -0.4}}, "states_at_the_fermi_level_per_eV_per_atom": 0.48, "mean_states_per_eV_per_atom_in_ranges_from_the_fermi_level": {"−1.5 to 0 eV": 0.43, "−0.3 to 0 eV": 0.47, "0 to 0.3 eV": 0.56, "0 to 1.5 eV": 0.59}, "shares_at_the_fermi_level_percent": {"Ga 4p": 34, "La 5d": 17, "Pd 4d": 16, "Y 4d": 13, "La 4f": 2, "Ga 4s": 2, "the rest": 15}, "states_at_the_fermi_level_per_eV_per_atom_of_its_element": {"La 5d": 0.66, "La 4f": 0.078, "Y 4d": 0.49, "Pd 4d": 0.16, "Ga 4s": 0.039, "Ga 4p": 0.67}}, "structure": {"cell": {"a": 4.404, "c": 9.322}, "sites": [["La", "1a", 0, 0, 0], ["Y", "1d", "1/3", "2/3", 0.5], ["Pd", "2g", 0, 0, 0.3342], ["Pd", "2h", "1/3", "2/3", 0.1873], ["Ga", "2i", "2/3", "1/3", 0.2634]], "relaxed_in": "r²SCAN", "starting_structure": "a calculated one from the Open Quantum Materials Database"}, "ground_state": {"method": "r²SCAN", "program": "our DFT code", "energy_above_hull_meV_per_atom": 22, "magnetic_order": "none"}, "notes_on_the_results": {"notes": ["Within 1.5 eV of the Fermi level the density of states, per eV and atom and averaged over about 0.1 eV, is highest (0.88) at +0.90 eV. It stays above half of that from −0.42 to +1.28 eV. Within 1.5 eV of the Fermi level it is lowest (0.30) at the upper end of that range.", "The remaining notes are on the crystal's structure and ground state.", "Another structure of this formula, one built by analogy with a form of CeYPd₄Ga₂, in space group Pmc2_1, lies 16 meV per atom below the crystal."]}, "run_times": {"this_property": ["Our DFT code, r²SCAN single point with density of states (8 atoms, 324 k-points, 2,023-point k-mesh for the density of states): 62 s on 4 vCPUs (AMD EPYC)."]}}